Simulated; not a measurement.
{"step": "AlH2I* → AlHI* + H*", "face": "θ-CuAl₂(101)", "about": "Part of a network of reactions for the thermal atomic layer deposition of CuAl2 on itself. The slab was cut from the crystal at rev-vdW-DF2's lattice (a = 6.044, c = 4.870 Å), and is 6.3 Å thick, with its lowest 42% of atoms held and Al and Cu outermost. In rev-vdW-DF2 its surface energy is 20% above that of the lowest face that was tried, (001), at chemical potentials midway between those of the film's equilibria with its two neighbouring solids. In rev-vdW-DF2's tests of this slab with Cl, CO and an adatom, a finer k-mesh than the energies' moved an energy of adsorption by up to 0.03 eV (2.5%), a wider cell (where the site was the same) by 0.01 eV (1.1%), and more held layers by 0.11 eV (10.4%), where the percentages are of those energies' mean size. By rev-vdW-DF2's static energies this ending would take up more Al even at the film's Al-poor limit, so a lone fragment here binds to a face that would probably be partly covered. The film is taken to be this form of the crystal, though it may grow in another, or be amorphous.", "method": "Plane-wave PAW DFT in our DFT code. rev-vdW-DF2 made the structures and vibrations, from starts that learned potentials proposed, and r²SCAN+rVV10, optB88-vdW and RPBE are single points on those structures. optB88-vdW is close kin to rev-vdW-DF2, so their agreement shows little, and RPBE has no dispersion, so it binds large fragments too weakly. A star marks what is adsorbed. Each fragment is alone in its cell on a clean face, where a film that grows is crowded and rough. Energies are electronic, with no zero-point energy unless they say so. The slab is Al48Cu24, with its lowest 30 atoms held, in a cell of 1.41 nm² by 22.5 Å, with a dipole correction. Its k-mesh is 2×2 shifted for structures and 3×3 shifted for energies, which are extrapolated from a Gaussian smearing of 0.2 eV. Each energy had a search for lower electronic states. rev-vdW-DF2's also tested for a magnet, and the other methods have spin only where it found one. Wavenumbers are with the slab held still, so by the reduced mass the stretch of a bond to one of its atoms is too low, by up to about half where that atom is much the lighter. Reactants and products are each at their lowest found, and apart, from runs that aren't among those timed here. Free molecules and solids were relaxed in rev-vdW-DF2 too, in cells and meshes of their own, and each method has one cutoff for them and the slab. Atoms count as bonded within 1.22 times the sum of their covalent radii plus 0.1 Å, and hollows of different stacking aren't told apart.", "search": "The learned potential PET-MAD began 18 scans and 40 guesses with the bonds half made, and refined the lowest, which it also tried at 24 other places. Another learned potential climbed from 32 copies of the lowest tops. DFT tried 2 of the lowest paths, and a lower one may exist. Moves between sites and conformers are taken to be faster than the step. One calculator jumped between all these structures, which is the likely cause of any warning on its trajectory's energy.", "known_errors": ["Against 15 barriers of small molecules on Ru, Rh, Ir and NiAl, derived from measurements (three are those of functionals that match molecular beams, one of them RPBE), the mean absolute error was 0.41 eV (46% of the mean size) in rev-vdW-DF2, 0.50 (55%) in r²SCAN+rVV10, 0.35 (39%) in optB88-vdW and 0.16 (18%) in RPBE. On average rev-vdW-DF2 put the 7 from the gas 0.56 eV (77%) too low, the 5 splittings on the surface 0.29 eV (31%) too low and the 3 recombinations 0.28 eV (22%) too high. In rev-vdW-DF2, 29 differences between them of over 0.2 eV (0.87 on average) were 58% off, and 86% had the right sign. So rev-vdW-DF2 missed our pass mark (0.2 eV and 25%, with differences under 50% off and 85% right in sign). RPBE met it. Trends between faces are barely tested. No measured case had a halogen, a precursor or a large ligand, or was on Mo or a silicide.", "In all 26 whole reactions that were checked against tabulated enthalpies (of metal halides, carbonyls and RuO₄), all four methods put the way from the gaseous precursor to the film too far uphill, by a mean 1.6 to 1.9 eV a molecule (47% to 57% of the mean size). Their spread doesn't show this error, and how it's shared among the steps is unknown.", "A random 162 steps were searched again on PET-MAD alone, about three times as hard and from another seed. In rev-vdW-DF2 its top was over 0.1 eV lower (about 14% of a typical barrier) in 24, and that much higher in 11. Only 10 of the lower ones were converged saddles that lead to the products, and those were at most 0.5 eV lower.", "As a test of the program alone, VASP made r²SCAN+rVV10 single points on the same structures for 1099 steps of smaller fragments without spin. Its barriers differed from our DFT code's by a mean 0.004 eV (0.6% of their mean size), and by at most 0.03."], "outcome": "The top is a saddle that was converged on DFT's forces, with a negative curvature along its mode. DFT relaxations from its two sides gave the structures before and after it. Those could stop at 0.05 eV/Å, so either may be a shelf and no true minimum.", "top_above_the_reactants_eV": {"rev-vdW-DF2": 0.16, "r²SCAN+rVV10": 0.1, "optB88-vdW": 0.2, "RPBE": 0.19, "range": "0.10 eV, 62% of their mean size (0.10 eV without RPBE)"}, "top_above_the_free_molecule_eV": {"rev-vdW-DF2": -1.45, "r²SCAN+rVV10": -1.72, "optB88-vdW": -1.38, "RPBE": -0.91, "range": "0.81 eV, 59% of their mean size (0.34 eV without RPBE)", "signs": "agree"}, "reaction_energy_eV": {"rev-vdW-DF2": -0.15, "r²SCAN+rVV10": -0.29, "optB88-vdW": -0.1, "RPBE": -0.18, "range": "0.19 eV, 106% of their mean size (0.19 eV without RPBE)", "signs": "agree"}, "rates": {"about": "By transition-state theory, at kT/h over the highest in free energy of the top and the two sides, with no tunnelling, diffusion or count of equivalent paths. Where two fragments meet, a constant is per site, and is to be multiplied by both coverages. The adsorbate's atoms vibrate harmonically on a rigid slab, with imaginary modes and those under 50 cm⁻¹ raised to that, which understates the entropy of what is loosely bound.", "°C": [200, 300, 400], "forward": {"rev-vdW-DF2_zero_point_change_to_the_top_eV": -0.05, "rev-vdW-DF2_prefactor_over_the_top_at_300_°C_per_s": "5.3e+12", "log10_rate_constant_per_s": {"rev-vdW-DF2": [11.5, 11.8, 11.9], "r²SCAN+rVV10": [12.1, 12.3, 12.4], "optB88-vdW": [11.1, 11.4, 11.6], "RPBE": [11.3, 11.6, 11.8], "range": [1.0, 0.9, 0.8], "range_without_RPBE": [1.0, 0.9, 0.8]}}, "backward": {"rev-vdW-DF2_zero_point_change_to_the_top_eV": -0.02, "rev-vdW-DF2_prefactor_over_the_top_at_300_°C_per_s": "2.9e+12", "log10_rate_constant_per_s": {"rev-vdW-DF2": [9.4, 9.9, 10.3], "r²SCAN+rVV10": [8.5, 9.2, 9.7], "optB88-vdW": [9.4, 10.0, 10.4], "RPBE": [8.8, 9.4, 9.9], "range": [0.9, 0.8, 0.7], "range_without_RPBE": [0.9, 0.8, 0.7]}}, "from_the_gas": {"about": "Of an ideal gas that is trapped at every collision, and then either leaves or takes this step, on 15 sites a nm².", "collisions_per_site_and_s_at_10_Pa": [6500.0, 5900.0, 5400.0], "log10_chance_per_collision": {"rev-vdW-DF2": [0.0, 0.0, 0.0], "r²SCAN+rVV10": [0.0, 0.0, 0.0], "optB88-vdW": [0.0, 0.0, 0.0], "RPBE": [0.0, 0.0, 0.0], "range": [0.0, 0.0, 0.0], "range_without_RPBE": [0.0, 0.0, 0.0]}}}, "in_rev-vdW-DF2": {"apart": {"AlH2I*": "Al to 2 Al and 1 Cu; H to 1 Al (×2)", "AlHI*": "Al to 2 Al and 1 Cu; H to 1 Al", "H*": "H to 1 Al and 1 Cu"}, "along_the_path": {"before": {"eV_against_the_top_on_the_structures_mesh": -0.13, "parting_Al1–H3_Å": 1.75, "bonded": "Al to 2 Al and 1 Cu; H to 1 Al (×2)"}, "top": {"eV_against_the_top_on_the_structures_mesh": 0.0, "parting_Al1–H3_Å": 2.32, "bonded": "Al to 2 Al and 1 Cu; H to 1 Al; H to 1 Al and 1 Cu"}, "after": {"eV_against_the_top_on_the_structures_mesh": -0.03, "parting_Al1–H3_Å": 2.96, "bonded": "Al to 2 Al and 1 Cu; H to 1 Al; H to 1 Al and 1 Cu"}}, "at_the_top": {"bonds_to_the_slab_Å": {"Al1–Cu(s)": [2.38], "Al1–Al(s)": [2.81, 2.98], "H2–Al(s)": [1.8], "H3–Cu(s)": [1.76], "H3–Al(s)": [1.82]}, "own_bonds_Å": {"Al1–H2": 1.7, "Al1–I4": 2.51}, "bader_charge_e": -0.48, "bader_charges_e": {"Al1": 1.65, "H2": -0.81, "H3": -0.62, "I4": -0.7}, "work_function_eV": {"clean": 4.6, "with_it": 4.9}, "d_band_centre_of_the_bonded_atoms_when_clean_eV": -3.3, "largest_move_of_a_slab_atom_Å": 0.21, "wavenumbers_cm-1": "83i 19 24 70 206 370 412 588 696 857 1099 1471", "structure_Å": "Al1 0.00 0.00 1.40; H2 -1.67 -0.18 1.19; H3 -0.33 -2.20 0.73; I4 0.51 -0.36 3.83; Al(s) 0.59 -1.71 -0.75; Cu(s) 1.56 0.61 -0.29; Al(s) 0.11 2.64 0.01; Al(s) -2.73 -0.96 -0.03; Cu(s) -1.41 -3.22 -0.22"}}, "notes": ["No barrier was sought between the gas and its adsorbed state."], "run_times": ["a search for a fragment's poses with the learned potential PET-MAD (76 atoms): 318 s on 16 vCPUs (Intel Xeon).", "a search for a step's saddles with the learned potential PET-MAD (76 atoms): 287 s on 16 vCPUs (Intel Xeon).", "rev-vdW-DF2 search for a saddle and its ends in our DFT code, with the learned potential PET-MAD choosing the steps (76 atoms): 297 s on 16 vCPUs (AMD EPYC).", "rev-vdW-DF2 relaxation of a slab in our DFT code (72 atoms): 53 s on 16 vCPUs (Intel Xeon).", "rev-vdW-DF2 single point on a slab in our DFT code, with a search for lower electronic states, 3 runs (72 to 76 atoms): 18 to 276 s each on 16 vCPUs (AMD EPYC, Intel Xeon).", "r²SCAN+rVV10 single point on a slab in our DFT code, with a search for lower electronic states, 2 runs (72 to 76 atoms): 152 to 329 s each on 16 vCPUs (Intel Xeon).", "optB88-vdW single point on a slab in our DFT code, with a search for lower electronic states, 2 runs (72 to 76 atoms): 28 to 89 s each on 16 vCPUs (AMD EPYC, Intel Xeon).", "RPBE single point on a slab in our DFT code, with a search for lower electronic states, 2 runs (72 to 76 atoms): 21 to 26 s each on 16 vCPUs (AMD EPYC).", "searches for saddles and their ends with a learned potential, and not DFT (76 atoms): 5 s on one shared H100.", "rev-vdW-DF2 force constants of an adsorbate by finite differences in our DFT code (76 atoms): 721 s on 16 vCPUs (Intel Xeon)."]}